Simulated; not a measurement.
{"formula": "Ca3SiO4Cl2", "space_group": "P2_1/c", "property": "relaxed structure and formation energy", "method": {"name": "r²SCAN", "program": "dft", "known_error": "On oxides and halides in our tests, it missed measured formation enthalpies by 0.07 eV per atom and volumes by 1% on average. Its competing phases and elements may have used any of our builds. Put on one zero, their energies agreed within 0.13 meV per atom in nine of ten, but about one magnetic run in fifty ended in another state."}, "notes": ["A learned potential took the relaxation's first steps, and DFT finished it. No distortion of lower symmetry was looked for, except any that an order of spins or orbitals brings, so the crystal may be unstable against one.", "The hull is built from a list of measured and predicted phases of these elements, in the same method. Most of those were relaxed by a learned potential and then loosely by DFT, which in a few left the potential's cell as it was.", "A label such as Ca1 counts that element's sites, in the structure's order.", "The formation energy is relative to fcc Ca, diamond Si, O₂ molecules and Cl₂ molecules.", "Our list of phases has no other structure of this formula, so none was compared.", "The gap in r²SCAN is typically 20 to 30% too narrow, by our tests."], "structure": {"cell": {"a": 9.806, "b": 6.716, "c": 10.853, "beta": 105.72}, "sites": [["Ca", "4e", 0.0732, 0.2179, 0.388], ["Ca", "4e", 0.3038, 0.7412, 0.4548], ["Ca", "4e", 0.4198, 0.0422, 0.7282], ["Si", "4e", 0.3805, 0.2498, 0.4699], ["O", "4e", 0.2664, 0.0833, 0.8939], ["O", "4e", 0.2793, 0.0695, 0.4957], ["O", "4e", 0.4842, 0.1975, 0.3799], ["O", "4e", 0.4849, 0.1878, 0.1086], ["Cl", "4e", 0.0087, 0.203, 0.6243], ["Cl", "4e", 0.2173, 0.6767, 0.6826]], "relaxed_in": "r²SCAN", "before_relaxation": {"source": "a measured one from the Crystallography Open Database", "space_group": "P2_1/c", "cell": {"a": 9.782, "b": 6.738, "c": 10.799, "beta": 106.01}, "sites": [["Ca", "4e", 0.0717, 0.2212, 0.3881], ["Ca", "4e", 0.304, 0.7424, 0.4549], ["Ca", "4e", 0.4205, 0.0413, 0.7285], ["Si", "4e", 0.3794, 0.249, 0.4703], ["O", "4e", 0.2669, 0.083, 0.8938], ["O", "4e", 0.2781, 0.0708, 0.495], ["O", "4e", 0.4832, 0.1965, 0.3804], ["O", "4e", 0.484, 0.1836, 0.108], ["Cl", "4e", 0.0084, 0.2057, 0.6243], ["Cl", "4e", 0.2166, 0.675, 0.6825]]}}, "values": {"formation_energy_eV_per_atom": -3.166, "energy_above_hull_meV_per_atom": 0, "cohesive_energy_eV_per_atom": 5.65, "band_gap_eV": 5.12, "gap_is_direct": true, "least_direct_gap_eV": 5.12, "density_g_per_cm3": 2.73, "volume_Å3_per_atom": 17.2, "magnetic_order": "none", "dimensions_of_bonding": 3, "is_polar": false, "nearest_neighbours_Å": {"Si–O": 1.63, "Ca–O": 2.27, "Ca–Cl": 2.8}, "neighbours": {"Ca1": "2 O at 2.27 and 2.30 Å (68° apart), 4 Cl at 2.80 to 2.93 Å and 1 Si at 2.91 Å", "Ca2": "4 O (1 at 2.27, 1 at 2.28 and 2 at 2.38 Å), 3 Cl (1 at 2.86, 1 at 2.90 and 1 at 2.97 Å) and 1 Si at 2.98 Å", "Ca3": "6 O at 2.34 to 2.65 Å, 2 Si at 3.06 and 3.09 Å and 1 Cl at 3.11 Å [1 more Cl at 3.54 Å]", "Si": "4 O (2 at 1.63 and 2 at 1.64 Å) [SiO₄ tetrahedron, angles 103 to 117°]", "O1": "1 Si at 1.64 Å and 3 Ca (1 at 2.28, 1 at 2.30 and 1 at 2.65 Å)", "O2, O3 and O4": "1 Si at 1.63 to 1.64 Å and 3 Ca at 2.27 to 2.53 Å", "Cl1": "4 Ca at 2.80 to 2.97 Å", "Cl2": "4 Ca at 2.83 to 3.11 Å"}, "shortest_distances_of_other_pairs_Å": {"Ca–Ca": 3.51}, "lowest_mixture_of_other_formulas": [{"formula": "Ca2SiO4", "space_group": "Pnma", "share_of_atoms": 0.7, "formation_energy_eV_per_atom": -3.327, "structure_is_from": "the Materials Project"}, {"formula": "CaCl2", "space_group": "Pbcn", "share_of_atoms": 0.3, "formation_energy_eV_per_atom": -2.74, "structure_is_from": "the Materials Project"}], "energy_above_that_mixture_meV_per_atom": -15}, "measured": ["Measured at an unlisted temperature: a = 9.782 Å, b = 6.738 Å, c = 10.799 Å and β = 106.01° (Czaya and Bissert, Acta Crystallographica B 27, 747, 1971; COD 2106044). The relaxed volume is 0.6% larger. In the measured cell, the relaxed fractional coordinates put every atom within 0.03 Å of its measured place.", "Measured: volume 17.10 Å³/atom (diffraction).", "Measured: volume 16.57 Å³/atom (298 K, diffraction)."], "notes_on_the_results": {"notes": ["Through its 2 O and 4 Cl, Ca1 shares edges with 4 Ca and 1 Si, and corners with 8 Ca (Ca–O/Cl–Ca 102 to 152°). Through its 4 O and 3 Cl, Ca2 shares faces with 2 Ca, edges with 3 Ca and 1 Si, and corners with 5 Ca and 2 Si. Through its 6 O and 1 Cl, Ca3 shares faces with 2 Ca, edges with 2 Ca and 2 Si, and corners with 5 Ca and 2 Si. Through its 4 O, Si shares edges with 4 Ca, and corners with 4 Ca.", "The relaxed crystal is itself among the listed phases, one from the Materials Project, and the Materials Project or the COD lists a sample in its space group.", "No moments survive from a start with parallel spins.", "The band gap is direct, at Γ. The valence bands are as high at the zone-boundary point k = (0.5, 0, 0), to within 0.01 eV. Here k is in the reciprocal axes of the conventional cell."]}, "run_times": {"relaxation_and_ground_state": ["The learned potential PET-MAD, first guess at the structure, which DFT may not use (40 atoms): 14 s on 4 vCPUs (AMD EPYC).", "r²SCAN single point, 2 runs (40 atoms): 18 s (18 k-points, spin-polarised) and 19 s (60 k-points) on 16 vCPUs (AMD EPYC).", "r²SCAN relaxation (40 atoms, 18 k-points, 5 steps): 24 s on 16 vCPUs (AMD EPYC).", "r²SCAN single point with band energies, 3 runs (40 atoms, 18 k-points): from 16 s (bands at 10 k-points) to 25 s (bands at 44 k-points) on 16 vCPUs (AMD EPYC), summing to 63 s.", "Together these used 34 vCPU-minutes."]}}